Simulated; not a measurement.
{"formula": "CrMnP", "space_group": "P-62m", "property": "electric field gradients and quadrupole couplings", "method": {"name": "r²SCAN", "program": "dft", "known_error": "In our tests on 74 crystals, none a known magnet or with a U, 83 quadrupole couplings lay typically 10% from the measured ones, but small ones can be far off, and in four salts with nearly degenerate d orbitals Fe's Mössbauer splittings were mostly 1.6 to 3 times too large."}, "notes": ["The gradients are for atoms at rest. Vzz is the tensor's principal value of largest size. A coupling is the size of eQVzz/h, for the isotope's tabulated quadrupole moment Q (Stone, IAEA, INDC(NDS)-0833, 2021). A site's number counts its element's sites in the structure's order.", "The gradients are those of the magnetic state, whose order, uneven filling of the orbitals or slight distortion can give a site a gradient or an asymmetry that the structure's symmetry forbids. Where it makes a site's atoms differ, the largest is given. An NQR line leaves out the hyperfine field of that order, which would split it.", "The remaining notes are on the crystal's structure and ground state.", "r²SCAN puts the magnetic metals Cr, Fe and Co too low in energy beside many of their compounds, so one that has been made can seem unstable, most of all where that element is among its competing phases.", "r²SCAN can give a metal moments that are too large, or that the real one lacks, and can choose the wrong order.", "r²SCAN's large moments on Cr or Mn made several metals' volumes over 5% too large in our tests."], "caution": "Some of these results are doubtful; see the notes after them.", "values": {"sites": {"Cr": {"Vzz_1e21_V_per_m2": 1.64, "asymmetry": 0.56, "isotope": "53Cr", "quadrupole_coupling_size_MHz": 5.93, "highest_NQR_line_MHz": 3.12}, "Mn": {"Vzz_1e21_V_per_m2": 4.01, "asymmetry": 0.06, "Vzz_axis": "along c", "isotope": "55Mn", "quadrupole_coupling_size_MHz": 32.0, "highest_NQR_line_MHz": 9.59}, "P1": {"Vzz_1e21_V_per_m2": 0.5, "asymmetry": 0.0}, "P2": {"Vzz_1e21_V_per_m2": 1.65, "asymmetry": 0.0}}}, "structure": {"cell": {"a": 6.247, "c": 3.631}, "sites": [["Cr", "3f", 0.3936, 0, 0], ["Mn", "3g", 0.7419, 0, 0.5], ["P", "1a", 0, 0, 0], ["P", "2d", "1/3", "2/3", 0.5]], "relaxed_in": "r²SCAN", "starting_structure": "a calculated one from the Open Quantum Materials Database"}, "ground_state": {"method": "r²SCAN", "program": "dft", "energy_above_hull_meV_per_atom": 21, "magnetic_order": "ferrimagnetic"}, "notes_on_the_results": {"notes": ["By Löwdin's projections, Mn's d orbitals hold 5.78 electrons, and dxy + dx²−y² − (dxz + dyz)/2 − dz² is +0.14, with z along the axis of Vzz. These counts move charge from anions to cations, so they compare only between sites with like neighbours, and to about 0.03 electron. A positive imbalance makes Vzz more positive, but uneven p orbitals, which aren't counted, often outweigh it.", "At Cr, P1 and P2, a coarser mesh of k-points may change the gradient by up to a quarter, or by 0.04 × 10²¹ V/m² where it is small.", "The remaining notes are on the crystal's structure and ground state.", "The crystal lies 21 meV per atom above another structure of this formula, one built by analogy with a form of CrFeP, in space group Pnma."]}, "run_times": {"this_property": ["r²SCAN single point with electric field gradients, 2 runs (9 atoms, spin-polarised): 58 s (1,800 k-points) and 87 s (3,887 k-points) on 16 vCPUs (AMD EPYC).", "r²SCAN single point (9 atoms, 896 k-points, spin-polarised): 99 s on 4 vCPUs (AMD EPYC).", "Together these used 45 vCPU-minutes."]}}